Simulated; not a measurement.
{"formula": "NbNiGe2", "space_group": "P4/nmm", "property": "altermagnetism and spin splitting", "method": {"name": "r²SCAN", "program": "dft", "known_error": "Its classing of a given order agreed with a second analysis for all 137 antiferromagnets in our tests, so it is as sure as the calculated order and structure."}, "notes": ["These values belong to the calculated collinear order, which may well not be the real one, and another order would have others.", "The remaining notes are on the crystal's structure and ground state.", "r²SCAN can give a metal moments that are too large, or that the real one lacks, and can choose the wrong order."], "caution": "The crystal's structure or ground state is in some doubt; see the notes after the results.", "structure": {"origin_choice": 2, "cell": {"a": 3.66, "c": 8.854}, "sites": [["Nb", "2c", 0.25, 0.25, 0.2686], ["Ni", "2a", 0.75, 0.25, 0], ["Ge", "2b", 0.75, 0.25, 0.5], ["Ge", "2c", 0.25, 0.25, 0.8304]], "relaxed_in": "r²SCAN", "starting_structure": "a calculated one from the Open Quantum Materials Database"}, "values": {"is_altermagnet": false, "largest_spin_moment_within_a_sphere_μB": 0.44}, "ground_state": {"method": "r²SCAN", "program": "dft", "energy_above_hull_meV_per_atom": 23, "magnetic_order": "antiferromagnetic", "kind_of_order_is_decided_in_this_method": false}, "notes_on_the_results": {"notes": ["In the calculated order, spins are parallel out to 8.18 Å, and opposed in all of the Ni–Ni pairs at 8.85 Å and in all at 9.22 Å. The real crystal's pattern can be another.", "It isn't an altermagnet, since a translation takes one spin's atoms to the other's, which makes the two spins' bands the same at every k-point. None of the orders that were searched is one.", "The remaining notes are on the crystal's structure and ground state.", "The magnetic order is undecided, since the lowest states are too close to rank with confidence."]}}